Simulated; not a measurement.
{"formula": "La4CoO8", "space_group": "Cmmm", "property": "band gap", "method": {"name": "HSE06, without phonons or spin–orbit coupling", "program": "dft", "known_error": "In our tests on 44 magnetic insulators of 3d metals, HSE06 missed the measured gap, mostly an edge of absorption, by 0.7 eV on average, and was usually too wide."}, "notes": ["The least direct gap is taken within one spin.", "Coordinates of k are in the reciprocal axes of the conventional cell.", "The remaining notes are on the crystal's structure and ground state.", "r²SCAN+U can choose the wrong magnetic order, or give one to a crystal that really has none."], "caution": "The crystal's structure or ground state is in some doubt; see the notes after the results.", "structure": {"cell": {"a": 5.286, "b": 12.746, "c": 5.322}, "sites": [["La", "4i", 0, 0.3662, 0], ["La", "4j", 0, 0.1344, 0.5], ["Co", "2a", 0, 0, 0], ["O", "4i", 0, 0.1601, 0], ["O", "4j", 0, 0.3123, 0.5], ["O", "8o", 0.247, 0, 0.2375]], "relaxed_in": "r²SCAN+U (U = 2.3 eV on Co)", "starting_structure": "a calculated one from the Materials Project"}, "values": {"band_gap_eV": 2.39, "gap_type": "indirect", "valence_top_at": "zone-boundary point k = (0, 0, 0.5)", "conduction_bottom_at": "Γ", "least_direct_gap_eV": 2.51, "least_direct_gap_at": "zone-boundary point k = (0, 0, 0.5)", "sizes_of_the_largest_moments_within_atomic_spheres_μB": {"Co": 0.93}}, "ground_state": {"method": "r²SCAN+U", "program": "dft", "energy_above_hull_meV_per_atom": 66, "band_gap_eV": 1.22, "magnetic_order": "ferromagnetic", "kind_of_order_is_decided_in_this_method": false}, "notes_on_the_results": {"notes": ["Both edges belong to the minority spin.", "The remaining notes are on the crystal's structure and ground state.", "The magnetic order is undecided, since the lowest states are too close to rank with confidence."]}, "run_times": {"this_property": ["HSE06 single point with band energies (13 atoms, 36 k-points, bands at 3 k-points, spin-polarised): 29 s on 16 vCPUs (AMD EPYC)."]}}